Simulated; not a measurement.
{"material": "amorphous Pr₀.₉Sr₀.₁O₁.₄₅ on GaN", "family": "amorphous insulators on GaN and silicon carbide", "design": {"channel": "GaN", "host": "Pr", "guest": "Sr", "share": 0.1, "nitrogen": 0}, "what": "one periodic stack of partly crystallised Pr₀.₉Sr₀.₁O₁.₄₅ and GaN(0001), with two interfaces", "formula": "Ga120Pr36Sr4H18N120O67", "method": "Quenched from the melt with the learned potential PET-MAD, and partly relaxed in r²SCAN (our DFT code) with the channel's inner planes held. The barriers use this stack's line-up, HSE06 edges for the channel, and dielectric-dependent PBE0 edges for the vibrating glass. The channel is two mirrored halves, whose backs are capped with hydrogen and face each other across a gap.", "check_against_measurements": {"summary": "Barriers for holes were compared with 18 photoemission values from three groups, mostly of simple oxides on GaN. A change of insulator within one group's values was 0.63 eV off, against 1.03 eV for predicting no change, but among the metal oxides alone it was hardly better than predicting no change. Barriers for electrons failed the same check (1.6 eV off, no better than no change), and oxynitrides, the interface's own dipole and the other properties are unchecked.", "properties": {"barrier for holes": {"bar": "missed, with an error in a change of 0.63 eV, where 0.5 was allowed and predicting no change gives 1.03", "least_change_taken_as_resolved": "0.65 eV"}}, "failed": {"barrier for electrons": "an error in a change of 1.63 eV, against a bar of 0.50 and 1.60 for predicting no change"}}, "known_limit": "Against 12 measured cases on GaN and SiC, ten of this method's conduction edges were within about 0.8 eV, as often high as low. MgO's was about 3 eV too low, and that of an oxide of Al and Ti 1.5 eV too high. So a change in the barrier for electrons between insulators was no better than predicting none. Where our DFT code holds a lanthanide's 4f shell in the core, it uses pslibrary's PAW files with an added f projector. That projector was set by agreement with VASP, so a repeat in VASP isn't wholly independent.", "caveats": ["The learned potential treated Pr as La. DFT has Pr with its 4f shell in the core, so the edges leave out any 4f levels.", "By our own rule, a cell is partly crystallised if its cations' strongest Bragg peak is over half a perfect crystal's. Glassy ones have 0.15 to 0.4 of it, and some lie between.", "The hybrid's gaps of these glasses can miss those of real films by about 2 eV either way. Silica's is 9.9 eV against a measured 8.9 (Afanas'ev and Stesmans, 2000), and MgO's barriers on GaN are 2.3 eV for holes and 0.1 for electrons, against a measured 1.2 and 2.8 (Supardan and colleagues, 2019)."], "caution": "Some of these results are doubtful; see the notes after them.", "quench_ps": 13.8, "partly_crystallised": true, "strongest_bragg_peak_of_the_cations": 0.687, "barriers_ev": {"electrons": 1.219, "holes": 0.529}, "r2scan_gap_at_one_k_point_ev": 2.014, "largest_force_left_ev_angstrom": 0.264, "structure_from_learned_potential": {"lattice_angstrom": [[9.567, 5.524, 0.0], [-9.567, 5.524, 0.0], [0.0, 0.0, 49.551]], "sites_fractional": [["Ga", 0.0064, 0.5013, 0.5557], ["Ga", 0.1692, 0.8302, 0.5668], ["Ga", 0.0028, 0.9998, 0.568], ["Ga", 0.1738, 0.3409, 0.5689], ["Ga", 0.3408, 0.6718, 0.5673], ["Ga", 0.3356, 0.1665, 0.567], ["Ga", 0.5043, 0.5029, 0.5682], ["Ga", 0.6751, 0.8373, 0.5679], ["Ga", 0.4997, 0.0004, 0.5563], ["Ga", 0.6633, 0.3315, 0.566], ["Ga", 0.8388, 0.6652, 0.5661], ["Ga", 0.8365, 0.169, 0.5685], ["N", 0.1741, 0.6682, 0.5521], ["N", 0.3316, 0.9986, 0.5519], ["N", 0.169, 0.1704, 0.555], ["N", 0.3378, 0.5038, 0.5541], ["N", 0.5075, 0.8361, 0.5526], ["N", 0.5006, 0.3347, 0.5534], ["N", 0.672, 0.6689, 0.5541], ["N", 0.839, 0.0054, 0.5542], ["N", 0.6703, 0.1678, 0.5532], ["N", 0.8345, 0.4962, 0.5522], ["N", 0.0039, 0.8341, 0.5536], ["N", 0.0035, 0.3316, 0.5532], ["Ga", 0.1708, 0.6702, 0.5125], ["Ga", 0.3305, 0.0004, 0.5125], ["Ga", 0.1664, 0.1671, 0.5149], ["Ga", 0.3338, 0.4997, 0.5146], ["Ga", 0.5014, 0.8309, 0.5128], ["Ga", 0.4991, 0.3338, 0.5141], ["Ga", 0.6667, 0.6666, 0.5145], ["Ga", 0.8342, 0.0002, 0.5146], ["Ga", 0.6702, 0.1695, 0.5129], ["Ga", 0.8309, 0.5, 0.5125], ["Ga", 0.0001, 0.8339, 0.5142], ["Ga", 0.0009, 0.3296, 0.513], ["N", 0.0, 0.5, 0.5009], ["N", 0.1667, 0.8333, 0.5009], ["N", 0.0, 0.0, 0.5009], ["N", 0.1667, 0.3333, 0.5009], ["N", 0.3333, 0.6667, 0.5009], ["N", 0.3333, 0.1667, 0.5009], ["N", 0.5, 0.5, 0.5009], ["N", 0.6667, 0.8333, 0.5009], ["N", 0.5, 0.0, 0.5009], ["N", 0.6667, 0.3333, 0.5009], ["N", 0.8333, 0.6667, 0.5009], ["N", 0.8333, 0.1667, 0.5009], ["Ga", 0.0, 0.5, 0.4614], ["Ga", 0.1667, 0.8333, 0.4614], ["Ga", 0.0, 0.0, 0.4614], ["Ga", 0.1667, 0.3333, 0.4614], ["Ga", 0.3333, 0.6667, 0.4614], ["Ga", 0.3333, 0.1667, 0.4614], ["Ga", 0.5, 0.5, 0.4614], ["Ga", 0.6667, 0.8333, 0.4614], ["Ga", 0.5, 0.0, 0.4614], ["Ga", 0.6667, 0.3333, 0.4614], ["Ga", 0.8333, 0.6667, 0.4614], ["Ga", 0.8333, 0.1667, 0.4614], ["N", 0.1667, 0.6667, 0.4485], ["N", 0.3333, 1.0, 0.4485], ["N", 0.1667, 0.1667, 0.4485], ["N", 0.3333, 0.5, 0.4485], ["N", 0.5, 0.8333, 0.4485], ["N", 0.5, 0.3333, 0.4485], ["N", 0.6667, 0.6667, 0.4485], ["N", 0.8333, 1.0, 0.4485], ["N", 0.6667, 0.1667, 0.4485], ["N", 0.8333, 0.5, 0.4485], ["N", 0.0, 0.8333, 0.4485], ["N", 1.0, 0.3333, 0.4485], ["Ga", 0.1667, 0.6667, 0.409], ["Ga", 0.3333, 1.0, 0.409], ["Ga", 0.1667, 0.1667, 0.409], ["Ga", 0.3333, 0.5, 0.409], ["Ga", 0.5, 0.8333, 0.409], ["Ga", 0.5, 0.3333, 0.409], ["Ga", 0.6667, 0.6667, 0.409], ["Ga", 0.8333, 1.0, 0.409], ["Ga", 0.6667, 0.1667, 0.409], ["Ga", 0.8333, 0.5, 0.409], ["Ga", 0.0, 0.8333, 0.409], ["Ga", 1.0, 0.3333, 0.409], ["N", 0.0, 0.5, 0.3961], ["N", 0.1667, 0.8333, 0.3961], ["N", 0.0, 0.0, 0.3961], ["N", 0.1667, 0.3333, 0.3961], ["N", 0.3333, 0.6667, 0.3961], ["N", 0.3333, 0.1667, 0.3961], ["N", 0.5, 0.5, 0.3961], ["N", 0.6667, 0.8333, 0.3961], ["N", 0.5, 0.0, 0.3961], ["N", 0.6667, 0.3333, 0.3961], ["N", 0.8333, 0.6667, 0.3961], ["N", 0.8333, 0.1667, 0.3961], ["Ga", 0.0, 0.5, 0.3566], ["Ga", 0.1667, 0.8333, 0.3566], ["Ga", 0.0, 0.0, 0.3566], ["Ga", 0.1667, 0.3333, 0.3566], ["Ga", 0.3333, 0.6667, 0.3566], ["Ga", 0.3333, 0.1667, 0.3566], ["Ga", 0.5, 0.5, 0.3566], ["Ga", 0.6667, 0.8333, 0.3566], ["Ga", 0.5, 0.0, 0.3566], ["Ga", 0.6667, 0.3333, 0.3566], ["Ga", 0.8333, 0.6667, 0.3566], ["Ga", 0.8333, 0.1667, 0.3566], ["N", 0.1667, 0.6667, 0.3437], ["N", 0.3333, 1.0, 0.3437], ["N", 0.1667, 0.1667, 0.3437], ["N", 0.3333, 0.5, 0.3437], ["N", 0.5, 0.8333, 0.3437], ["N", 0.5, 0.3333, 0.3437], ["N", 0.6667, 0.6667, 0.3437], ["N", 0.8333, 1.0, 0.3437], ["N", 0.6667, 0.1667, 0.3437], ["N", 0.8333, 0.5, 0.3437], ["N", 0.0, 0.8333, 0.3437], ["N", 1.0, 0.3333, 0.3437], ["H", 0.3333, 1.0, 0.3231], ["H", 0.1667, 0.1667, 0.3231], ["H", 0.3333, 0.5, 0.3231], ["H", 0.5, 0.8333, 0.3231], ["H", 0.6667, 0.6667, 0.3231], ["H", 0.6667, 0.1667, 0.3231], ["H", 0.8333, 0.5, 0.3231], ["H", 0.0, 0.8333, 0.3231], ["H", 1.0, 0.3333, 0.3231], ["Ga", 0.9999, 0.4956, 0.9986], ["Ga", 0.1688, 0.836, 0.9979], ["Ga", 0.0004, 0.9948, 0.0004], ["Ga", 0.1674, 0.3309, 0.0072], ["Ga", 0.3288, 0.6606, 0.9981], ["Ga", 0.3411, 0.1865, 0.0004], ["Ga", 0.4841, 0.4775, 0.0016], ["Ga", 0.6584, 0.8263, 0.9983], ["Ga", 0.5003, 0.009, 0.9983], ["Ga", 0.6742, 0.3337, 0.0091], ["Ga", 0.8329, 0.6654, 0.9978], ["Ga", 0.8385, 0.1589, 0.9991], ["N", 0.1651, 0.6651, 0.0117], ["N", 0.3331, 0.0099, 0.0113], ["N", 0.1661, 0.1641, 0.0142], ["N", 0.3321, 0.4994, 0.0144], ["N", 0.4944, 0.8347, 0.0112], ["N", 0.5091, 0.3315, 0.0168], ["N", 0.6565, 0.6548, 0.0107], ["N", 0.8296, 0.9898, 0.0128], ["N", 0.6737, 0.1654, 0.013], ["N", 0.8385, 0.503, 0.0134], ["N", 0.9992, 0.8283, 0.0126], ["N", 0.9994, 0.3299, 0.0133], ["Ga", 0.167, 0.6671, 0.0514], ["Ga", 0.3331, 0.0008, 0.0515], ["Ga", 0.1662, 0.1643, 0.0537], ["Ga", 0.3345, 0.5023, 0.0537], ["Ga", 0.4993, 0.8334, 0.0513], ["Ga", 0.4996, 0.3329, 0.0552], ["Ga", 0.6663, 0.6658, 0.0513], ["Ga", 0.8327, 0.9979, 0.0521], ["Ga", 0.667, 0.1635, 0.0532], ["Ga", 0.8367, 0.5036, 0.0532], ["Ga", 0.0004, 0.8323, 0.0519], ["Ga", 0.9983, 0.3332, 0.0531], ["N", 0.0, 0.5, 0.0653], ["N", 0.1667, 0.8333, 0.0653], ["N", 0.0, 0.0, 0.0653], ["N", 0.1667, 0.3333, 0.0653], ["N", 0.3333, 0.6667, 0.0653], ["N", 0.3333, 0.1667, 0.0653], ["N", 0.5, 0.5, 0.0653], ["N", 0.6667, 0.8333, 0.0653], ["N", 0.5, 0.0, 0.0653], ["N", 0.6667, 0.3333, 0.0653], ["N", 0.8333, 0.6667, 0.0653], ["N", 0.8333, 0.1667, 0.0653], ["Ga", 0.0, 0.5, 0.1048], ["Ga", 0.1667, 0.8333, 0.1048], ["Ga", 0.0, 0.0, 0.1048], ["Ga", 0.1667, 0.3333, 0.1048], ["Ga", 0.3333, 0.6667, 0.1048], ["Ga", 0.3333, 0.1667, 0.1048], ["Ga", 0.5, 0.5, 0.1048], ["Ga", 0.6667, 0.8333, 0.1048], ["Ga", 0.5, 0.0, 0.1048], ["Ga", 0.6667, 0.3333, 0.1048], ["Ga", 0.8333, 0.6667, 0.1048], ["Ga", 0.8333, 0.1667, 0.1048], ["N", 0.1667, 0.6667, 0.1177], ["N", 0.3333, 1.0, 0.1177], ["N", 0.1667, 0.1667, 0.1177], ["N", 0.3333, 0.5, 0.1177], ["N", 0.5, 0.8333, 0.1177], ["N", 0.5, 0.3333, 0.1177], ["N", 0.6667, 0.6667, 0.1177], ["N", 0.8333, 1.0, 0.1177], ["N", 0.6667, 0.1667, 0.1177], ["N", 0.8333, 0.5, 0.1177], ["N", 0.0, 0.8333, 0.1177], ["N", 1.0, 0.3333, 0.1177], ["Ga", 0.1667, 0.6667, 0.1572], ["Ga", 0.3333, 1.0, 0.1572], ["Ga", 0.1667, 0.1667, 0.1572], ["Ga", 0.3333, 0.5, 0.1572], ["Ga", 0.5, 0.8333, 0.1572], ["Ga", 0.5, 0.3333, 0.1572], ["Ga", 0.6667, 0.6667, 0.1572], ["Ga", 0.8333, 1.0, 0.1572], ["Ga", 0.6667, 0.1667, 0.1572], ["Ga", 0.8333, 0.5, 0.1572], ["Ga", 0.0, 0.8333, 0.1572], ["Ga", 1.0, 0.3333, 0.1572], ["N", 0.0, 0.5, 0.1702], ["N", 0.1667, 0.8333, 0.1702], ["N", 0.0, 0.0, 0.1702], ["N", 0.1667, 0.3333, 0.1702], ["N", 0.3333, 0.6667, 0.1702], ["N", 0.3333, 0.1667, 0.1702], ["N", 0.5, 0.5, 0.1702], ["N", 0.6667, 0.8333, 0.1702], ["N", 0.5, 0.0, 0.1702], ["N", 0.6667, 0.3333, 0.1702], ["N", 0.8333, 0.6667, 0.1702], ["N", 0.8333, 0.1667, 0.1702], ["Ga", 0.0, 0.5, 0.2097], ["Ga", 0.1667, 0.8333, 0.2097], ["Ga", 0.0, 0.0, 0.2097], ["Ga", 0.1667, 0.3333, 0.2097], ["Ga", 0.3333, 0.6667, 0.2097], ["Ga", 0.3333, 0.1667, 0.2097], ["Ga", 0.5, 0.5, 0.2097], ["Ga", 0.6667, 0.8333, 0.2097], ["Ga", 0.5, 0.0, 0.2097], ["Ga", 0.6667, 0.3333, 0.2097], ["Ga", 0.8333, 0.6667, 0.2097], ["Ga", 0.8333, 0.1667, 0.2097], ["N", 0.1667, 0.6667, 0.2226], ["N", 0.3333, 1.0, 0.2226], ["N", 0.1667, 0.1667, 0.2226], ["N", 0.3333, 0.5, 0.2226], ["N", 0.5, 0.8333, 0.2226], ["N", 0.5, 0.3333, 0.2226], ["N", 0.6667, 0.6667, 0.2226], ["N", 0.8333, 1.0, 0.2226], ["N", 0.6667, 0.1667, 0.2226], ["N", 0.8333, 0.5, 0.2226], ["N", 0.0, 0.8333, 0.2226], ["N", 1.0, 0.3333, 0.2226], ["H", 0.3333, 1.0, 0.2432], ["H", 0.1667, 0.1667, 0.2432], ["H", 0.3333, 0.5, 0.2432], ["H", 0.5, 0.8333, 0.2432], ["H", 0.6667, 0.6667, 0.2432], ["H", 0.6667, 0.1667, 0.2432], ["H", 0.8333, 0.5, 0.2432], ["H", 0.0, 0.8333, 0.2432], ["H", 1.0, 0.3333, 0.2432], ["O", 0.1372, 0.0136, 0.7938], ["Pr", 0.4931, 0.306, 0.6332], ["Pr", 0.155, 0.189, 0.8695], ["Pr", 0.1317, 0.3866, 0.6994], ["O", 0.6631, 0.3998, 0.9221], ["Pr", 0.8879, 0.9713, 0.8155], ["O", 0.3039, 0.0877, 0.8895], ["O", 0.3786, 0.562, 0.7111], ["O", 0.5488, 0.3158, 0.7039], ["O", 0.2073, 0.4408, 0.8717], ["O", 0.4232, 0.8036, 0.7663], ["O", 0.3484, 0.1316, 0.7493], ["O", 0.5922, 0.5076, 0.7606], ["O", 0.5833, 0.0348, 0.7147], ["Pr", 0.6808, 0.015, 0.8695], ["O", 0.8304, 0.6535, 0.9612], ["O", 0.5078, 0.5043, 0.605], ["O", 0.8501, 0.6331, 0.6021], ["Pr", 0.0002, 0.6506, 0.6875], ["Pr", 0.0112, 0.4397, 0.8624], ["O", 0.5311, 0.1245, 0.6554], ["O", 0.383, 0.3353, 0.9734], ["O", 0.6862, 0.0399, 0.9145], ["O", 0.8987, 0.9942, 0.7632], ["Pr", 0.6789, 0.9858, 0.7518], ["O", 0.2579, 0.1763, 0.6557], ["Pr", 0.6044, 0.5568, 0.9387], ["Pr", 0.7496, 0.2367, 0.8132], ["O", 0.4157, 0.4693, 0.9091], ["O", 0.514, 0.0448, 0.9619], ["O", 0.0841, 0.1576, 0.9131], ["O", 0.8543, 0.1521, 0.9628], ["Pr", 0.8282, 0.7464, 0.7541], ["O", 0.5958, 0.155, 0.8504], ["O", 0.69, 0.7416, 0.9062], ["O", 0.5095, 0.7891, 0.6571], ["Pr", 0.0201, 0.6535, 0.9343], ["Pr", 0.5906, 0.5501, 0.7014], ["O", 0.0291, 0.0099, 0.9643], ["O", 0.4569, 0.6072, 0.8081], ["Sr", 0.5455, 0.9487, 0.6223], ["Pr", 0.1413, 0.1633, 0.7581], ["O", 0.9473, 0.4722, 0.8116], ["Pr", 0.5957, 0.5082, 0.8131], ["Pr", 0.2455, 0.8572, 0.8747], ["O", 0.8193, 0.7241, 0.8032], ["O", 0.2802, 0.8677, 0.822], ["Pr", 0.7154, 0.227, 0.6839], ["Pr", 0.7658, 0.2676, 0.9364], ["Pr", 0.4051, 0.7863, 0.6943], ["Pr", 0.7505, 0.7195, 0.6305], ["Pr", 0.4494, 0.8409, 0.9394], ["Sr", 0.2596, 0.8814, 0.7536], ["Pr", 0.9933, 0.4593, 0.7621], ["Pr", 0.0316, 0.729, 0.8133], ["Pr", 0.0114, 0.1772, 0.6315], ["O", 0.6453, 0.8158, 0.9612], ["Pr", 0.8515, 0.7562, 0.8739], ["O", 0.9768, 0.4526, 0.7156], ["Pr", 0.1596, 0.9496, 0.6305], ["O", 0.907, 0.1855, 0.8449], ["O", 0.0027, 0.9906, 0.6055], ["O", 0.6795, 0.9996, 0.8014], ["O", 0.6426, 0.5428, 0.8583], ["O", 0.0301, 0.8469, 0.91], ["O", 0.9619, 0.7862, 0.6556], ["O", 0.9331, 0.2343, 0.6693], ["O", 0.848, 0.2022, 0.6052], ["O", 0.4473, 0.8156, 0.8646], ["O", 0.167, 0.3663, 0.6061], ["Pr", 0.3476, 0.1117, 0.8168], ["O", 0.0309, 0.6916, 0.7659], ["O", 0.5645, 0.2818, 0.7986], ["O", 0.3421, 0.1414, 0.6029], ["O", 0.3753, 0.7109, 0.6027], ["O", 0.184, 0.8118, 0.6024], ["O", 0.8185, 0.4472, 0.6585], ["O", 0.824, 0.6461, 0.7134], ["O", 0.0324, 0.9575, 0.8493], ["O", 0.364, 0.2894, 0.8414], ["O", 0.3244, 0.6282, 0.9619], ["Sr", 0.1781, 0.4206, 0.9275], ["O", 0.7237, 0.849, 0.8488], ["Pr", 0.3174, 0.1183, 0.6968], ["Pr", 0.2009, 0.0426, 0.9334], ["O", 0.0271, 0.6696, 0.8601], ["O", 0.1667, 0.3976, 0.7556], ["O", 0.9705, 0.4619, 0.9627], ["O", 0.6384, 0.7638, 0.737], ["Pr", 0.8449, 0.9687, 0.9357], ["Pr", 0.8905, 0.4524, 0.6185], ["Pr", 0.5821, 0.2924, 0.751], ["O", 0.6873, 0.8532, 0.6045], ["O", 0.2025, 0.5877, 0.6707], ["O", 0.9522, 0.4051, 0.9067], ["O", 0.1858, 0.8419, 0.961], ["Pr", 0.4639, 0.6005, 0.8727], ["O", 0.6717, 0.3293, 0.6028], ["Sr", 0.5316, 0.3037, 0.8799], ["O", 0.247, 0.7385, 0.9115], ["Pr", 0.4654, 0.8169, 0.8157], ["Pr", 0.3629, 0.5677, 0.6342], ["Pr", 0.4173, 0.589, 0.7582], ["O", 0.7712, 0.2514, 0.764], ["O", 0.2293, 0.8616, 0.7037], ["O", 0.1657, 0.1865, 0.7135], ["O", 0.5609, 0.5396, 0.657]]}, "structure_after_r2scan": {"lattice_angstrom": [[9.567, 5.524, 0.0], [-9.567, 5.524, 0.0], [0.0, 0.0, 49.551]], "sites_fractional": [["Ga", 0.0034, 0.5002, 0.5575], ["Ga", 0.1737, 0.8334, 0.5673], ["Ga", 0.0013, 0.9993, 0.5675], ["Ga", 0.1718, 0.3394, 0.5692], ["Ga", 0.3389, 0.6689, 0.567], ["Ga", 0.3337, 0.1671, 0.5671], ["Ga", 0.5033, 0.5013, 0.5686], ["Ga", 0.6734, 0.8353, 0.5693], ["Ga", 0.4996, 0.0005, 0.5568], ["Ga", 0.661, 0.3292, 0.567], ["Ga", 0.8403, 0.6621, 0.5674], ["Ga", 0.8352, 0.1673, 0.5678], ["N", 0.1716, 0.6672, 0.5525], ["N", 0.3334, 0.0015, 0.5516], ["N", 0.1668, 0.1701, 0.5545], ["N", 0.3365, 0.5014, 0.554], ["N", 0.5066, 0.8353, 0.5529], ["N", 0.5, 0.3341, 0.5534], ["N", 0.6732, 0.6681, 0.5547], ["N", 0.8359, 0.0021, 0.5541], ["N", 0.6698, 0.1677, 0.5528], ["N", 0.8318, 0.4932, 0.5524], ["N", 0.0049, 0.8329, 0.5541], ["N", 0.0033, 0.3321, 0.5532], ["Ga", 0.1698, 0.6694, 0.5131], ["Ga", 0.3308, 0.0008, 0.5127], ["Ga", 0.1663, 0.1674, 0.515], ["Ga", 0.3337, 0.4991, 0.5149], ["Ga", 0.5017, 0.8311, 0.5133], ["Ga", 0.4993, 0.3339, 0.5145], ["Ga", 0.6671, 0.6666, 0.5152], ["Ga", 0.8335, 0.9995, 0.5149], ["Ga", 0.6699, 0.1696, 0.5132], ["Ga", 0.8309, 0.4997, 0.513], ["Ga", 0.0001, 0.8336, 0.5148], ["Ga", 0.0011, 0.3305, 0.5135], ["N", 0.0, 0.5, 0.5009], ["N", 0.1667, 0.8333, 0.5009], ["N", 0.0, 0.0, 0.5009], ["N", 0.1667, 0.3333, 0.5009], ["N", 0.3333, 0.6667, 0.5009], ["N", 0.3333, 0.1667, 0.5009], ["N", 0.5, 0.5, 0.5009], ["N", 0.6667, 0.8333, 0.5009], ["N", 0.5, 0.0, 0.5009], ["N", 0.6667, 0.3333, 0.5009], ["N", 0.8333, 0.6667, 0.5009], ["N", 0.8333, 0.1667, 0.5009], ["Ga", 0.0, 0.5, 0.4614], ["Ga", 0.1667, 0.8333, 0.4614], ["Ga", 0.0, 0.0, 0.4614], ["Ga", 0.1667, 0.3333, 0.4614], ["Ga", 0.3333, 0.6667, 0.4614], ["Ga", 0.3333, 0.1667, 0.4614], ["Ga", 0.5, 0.5, 0.4614], ["Ga", 0.6667, 0.8333, 0.4614], ["Ga", 0.5, 0.0, 0.4614], ["Ga", 0.6667, 0.3333, 0.4614], ["Ga", 0.8333, 0.6667, 0.4614], ["Ga", 0.8333, 0.1667, 0.4614], ["N", 0.1667, 0.6667, 0.4485], ["N", 0.3333, 1.0, 0.4485], ["N", 0.1667, 0.1667, 0.4485], ["N", 0.3333, 0.5, 0.4485], ["N", 0.5, 0.8333, 0.4485], ["N", 0.5, 0.3333, 0.4485], ["N", 0.6667, 0.6667, 0.4485], ["N", 0.8333, 1.0, 0.4485], ["N", 0.6667, 0.1667, 0.4485], ["N", 0.8333, 0.5, 0.4485], ["N", 0.0, 0.8333, 0.4485], ["N", 1.0, 0.3333, 0.4485], ["Ga", 0.1667, 0.6667, 0.409], ["Ga", 0.3333, 1.0, 0.409], ["Ga", 0.1667, 0.1667, 0.409], ["Ga", 0.3333, 0.5, 0.409], ["Ga", 0.5, 0.8333, 0.409], ["Ga", 0.5, 0.3333, 0.409], ["Ga", 0.6667, 0.6667, 0.409], ["Ga", 0.8333, 1.0, 0.409], ["Ga", 0.6667, 0.1667, 0.409], ["Ga", 0.8333, 0.5, 0.409], ["Ga", 0.0, 0.8333, 0.409], ["Ga", 1.0, 0.3333, 0.409], ["N", 0.0, 0.5, 0.3961], ["N", 0.1667, 0.8333, 0.3961], ["N", 0.0, 0.0, 0.3961], ["N", 0.1667, 0.3333, 0.3961], ["N", 0.3333, 0.6667, 0.3961], ["N", 0.3333, 0.1667, 0.3961], ["N", 0.5, 0.5, 0.3961], ["N", 0.6667, 0.8333, 0.3961], ["N", 0.5, 0.0, 0.3961], ["N", 0.6667, 0.3333, 0.3961], ["N", 0.8333, 0.6667, 0.3961], ["N", 0.8333, 0.1667, 0.3961], ["Ga", 0.0, 0.5, 0.3566], ["Ga", 0.1667, 0.8333, 0.3566], ["Ga", 0.0, 0.0, 0.3566], ["Ga", 0.1667, 0.3333, 0.3566], ["Ga", 0.3333, 0.6667, 0.3566], ["Ga", 0.3333, 0.1667, 0.3566], ["Ga", 0.5, 0.5, 0.3566], ["Ga", 0.6667, 0.8333, 0.3566], ["Ga", 0.5, 0.0, 0.3566], ["Ga", 0.6667, 0.3333, 0.3566], ["Ga", 0.8333, 0.6667, 0.3566], ["Ga", 0.8333, 0.1667, 0.3566], ["N", 0.1667, 0.6667, 0.3437], ["N", 0.3333, 1.0, 0.3437], ["N", 0.1667, 0.1667, 0.3437], ["N", 0.3333, 0.5, 0.3437], ["N", 0.5, 0.8333, 0.3437], ["N", 0.5, 0.3333, 0.3437], ["N", 0.6667, 0.6667, 0.3437], ["N", 0.8333, 1.0, 0.3437], ["N", 0.6667, 0.1667, 0.3437], ["N", 0.8333, 0.5, 0.3437], ["N", 0.0, 0.8333, 0.3437], ["N", 1.0, 0.3333, 0.3437], ["H", 0.3333, 1.0, 0.3231], ["H", 0.1667, 0.1667, 0.3231], ["H", 0.3333, 0.5, 0.3231], ["H", 0.5, 0.8333, 0.3231], ["H", 0.6667, 0.6667, 0.3231], ["H", 0.6667, 0.1667, 0.3231], ["H", 0.8333, 0.5, 0.3231], ["H", 0.0, 0.8333, 0.3231], ["H", 1.0, 0.3333, 0.3231], ["Ga", 0.9957, 0.496, 0.9983], ["Ga", 0.1594, 0.8324, 0.998], ["Ga", 0.9967, 0.9947, 0.9995], ["Ga", 0.1671, 0.3325, 0.006], ["Ga", 0.3265, 0.6612, 0.9972], ["Ga", 0.3397, 0.1882, 0.9995], ["Ga", 0.4851, 0.482, 0.002], ["Ga", 0.6554, 0.8264, 0.998], ["Ga", 0.4953, 0.0054, 0.9979], ["Ga", 0.6725, 0.3348, 0.0084], ["Ga", 0.8253, 0.6627, 0.9976], ["Ga", 0.8359, 0.1595, 0.9981], ["N", 0.1627, 0.6646, 0.0116], ["N", 0.3284, 0.0083, 0.0108], ["N", 0.165, 0.165, 0.0134], ["N", 0.3303, 0.5011, 0.0143], ["N", 0.4913, 0.8341, 0.0114], ["N", 0.5066, 0.3315, 0.0165], ["N", 0.6545, 0.6575, 0.0117], ["N", 0.8274, 0.9915, 0.0125], ["N", 0.6697, 0.1648, 0.0124], ["N", 0.8359, 0.5035, 0.0139], ["N", 0.9919, 0.8273, 0.0128], ["N", 0.9979, 0.3299, 0.0127], ["Ga", 0.1668, 0.6669, 0.051], ["Ga", 0.3322, 0.0008, 0.0509], ["Ga", 0.166, 0.1645, 0.053], ["Ga", 0.334, 0.5024, 0.0534], ["Ga", 0.4987, 0.8331, 0.051], ["Ga", 0.4994, 0.3329, 0.0548], ["Ga", 0.6661, 0.6664, 0.0514], ["Ga", 0.8322, 0.998, 0.0516], ["Ga", 0.6668, 0.1635, 0.0526], ["Ga", 0.8363, 0.5037, 0.053], ["Ga", 0.999, 0.8322, 0.0516], ["Ga", 0.9982, 0.3331, 0.0525], ["N", 0.0, 0.5, 0.0653], ["N", 0.1667, 0.8333, 0.0653], ["N", 0.0, 0.0, 0.0653], ["N", 0.1667, 0.3333, 0.0653], ["N", 0.3333, 0.6667, 0.0653], ["N", 0.3333, 0.1667, 0.0653], ["N", 0.5, 0.5, 0.0653], ["N", 0.6667, 0.8333, 0.0653], ["N", 0.5, 0.0, 0.0653], ["N", 0.6667, 0.3333, 0.0653], ["N", 0.8333, 0.6667, 0.0653], ["N", 0.8333, 0.1667, 0.0653], ["Ga", 0.0, 0.5, 0.1048], ["Ga", 0.1667, 0.8333, 0.1048], ["Ga", 0.0, 0.0, 0.1048], ["Ga", 0.1667, 0.3333, 0.1048], ["Ga", 0.3333, 0.6667, 0.1048], ["Ga", 0.3333, 0.1667, 0.1048], ["Ga", 0.5, 0.5, 0.1048], ["Ga", 0.6667, 0.8333, 0.1048], ["Ga", 0.5, 0.0, 0.1048], ["Ga", 0.6667, 0.3333, 0.1048], ["Ga", 0.8333, 0.6667, 0.1048], ["Ga", 0.8333, 0.1667, 0.1048], ["N", 0.1667, 0.6667, 0.1177], ["N", 0.3333, 1.0, 0.1177], ["N", 0.1667, 0.1667, 0.1177], ["N", 0.3333, 0.5, 0.1177], ["N", 0.5, 0.8333, 0.1177], ["N", 0.5, 0.3333, 0.1177], ["N", 0.6667, 0.6667, 0.1177], ["N", 0.8333, 1.0, 0.1177], ["N", 0.6667, 0.1667, 0.1177], ["N", 0.8333, 0.5, 0.1177], ["N", 0.0, 0.8333, 0.1177], ["N", 1.0, 0.3333, 0.1177], ["Ga", 0.1667, 0.6667, 0.1572], ["Ga", 0.3333, 1.0, 0.1572], ["Ga", 0.1667, 0.1667, 0.1572], ["Ga", 0.3333, 0.5, 0.1572], ["Ga", 0.5, 0.8333, 0.1572], ["Ga", 0.5, 0.3333, 0.1572], ["Ga", 0.6667, 0.6667, 0.1572], ["Ga", 0.8333, 1.0, 0.1572], ["Ga", 0.6667, 0.1667, 0.1572], ["Ga", 0.8333, 0.5, 0.1572], ["Ga", 0.0, 0.8333, 0.1572], ["Ga", 1.0, 0.3333, 0.1572], ["N", 0.0, 0.5, 0.1702], ["N", 0.1667, 0.8333, 0.1702], ["N", 0.0, 0.0, 0.1702], ["N", 0.1667, 0.3333, 0.1702], ["N", 0.3333, 0.6667, 0.1702], ["N", 0.3333, 0.1667, 0.1702], ["N", 0.5, 0.5, 0.1702], ["N", 0.6667, 0.8333, 0.1702], ["N", 0.5, 0.0, 0.1702], ["N", 0.6667, 0.3333, 0.1702], ["N", 0.8333, 0.6667, 0.1702], ["N", 0.8333, 0.1667, 0.1702], ["Ga", 0.0, 0.5, 0.2097], ["Ga", 0.1667, 0.8333, 0.2097], ["Ga", 0.0, 0.0, 0.2097], ["Ga", 0.1667, 0.3333, 0.2097], ["Ga", 0.3333, 0.6667, 0.2097], ["Ga", 0.3333, 0.1667, 0.2097], ["Ga", 0.5, 0.5, 0.2097], ["Ga", 0.6667, 0.8333, 0.2097], ["Ga", 0.5, 0.0, 0.2097], ["Ga", 0.6667, 0.3333, 0.2097], ["Ga", 0.8333, 0.6667, 0.2097], ["Ga", 0.8333, 0.1667, 0.2097], ["N", 0.1667, 0.6667, 0.2226], ["N", 0.3333, 1.0, 0.2226], ["N", 0.1667, 0.1667, 0.2226], ["N", 0.3333, 0.5, 0.2226], ["N", 0.5, 0.8333, 0.2226], ["N", 0.5, 0.3333, 0.2226], ["N", 0.6667, 0.6667, 0.2226], ["N", 0.8333, 1.0, 0.2226], ["N", 0.6667, 0.1667, 0.2226], ["N", 0.8333, 0.5, 0.2226], ["N", 0.0, 0.8333, 0.2226], ["N", 1.0, 0.3333, 0.2226], ["H", 0.3333, 1.0, 0.2432], ["H", 0.1667, 0.1667, 0.2432], ["H", 0.3333, 0.5, 0.2432], ["H", 0.5, 0.8333, 0.2432], ["H", 0.6667, 0.6667, 0.2432], ["H", 0.6667, 0.1667, 0.2432], ["H", 0.8333, 0.5, 0.2432], ["H", 0.0, 0.8333, 0.2432], ["H", 1.0, 0.3333, 0.2432], ["O", 0.0993, 0.0581, 0.7979], ["Pr", 0.4788, 0.3013, 0.6343], ["Pr", 0.12, 0.1775, 0.8691], ["Pr", 0.0866, 0.3844, 0.6988], ["O", 0.6368, 0.3884, 0.922], ["Pr", 0.8447, 0.9533, 0.814], ["O", 0.2545, 0.0693, 0.8832], ["O", 0.3326, 0.551, 0.71], ["O", 0.4985, 0.3019, 0.7043], ["O", 0.1647, 0.4232, 0.8732], ["O", 0.3848, 0.7939, 0.7649], ["O", 0.2845, 0.1121, 0.7478], ["O", 0.543, 0.4923, 0.76], ["O", 0.5417, 0.0267, 0.7153], ["Pr", 0.6336, 0.9932, 0.8684], ["O", 0.7968, 0.6285, 0.9617], ["O", 0.5058, 0.501, 0.6052], ["O", 0.8555, 0.6242, 0.6028], ["Pr", 0.9622, 0.6472, 0.6877], ["Pr", 0.9687, 0.4231, 0.8627], ["O", 0.5041, 0.1181, 0.6551], ["O", 0.387, 0.3488, 0.9731], ["O", 0.6625, 0.034, 0.9137], ["O", 0.8535, 0.9716, 0.7617], ["Pr", 0.6313, 0.9667, 0.7516], ["O", 0.2214, 0.1651, 0.6539], ["Pr", 0.5673, 0.5406, 0.9376], ["Pr", 0.6909, 0.2155, 0.813], ["O", 0.38, 0.4292, 0.9073], ["O", 0.5019, 0.0347, 0.9615], ["O", 0.0489, 0.1407, 0.9126], ["O", 0.8427, 0.1498, 0.9618], ["Pr", 0.7751, 0.7247, 0.7543], ["O", 0.5158, 0.1003, 0.847], ["O", 0.6234, 0.7243, 0.9045], ["O", 0.4699, 0.7803, 0.6578], ["Pr", 0.9808, 0.6357, 0.9336], ["Pr", 0.5469, 0.5386, 0.7018], ["O", 0.0165, 0.0112, 0.9635], ["O", 0.41, 0.5955, 0.8067], ["Sr", 0.5164, 0.9361, 0.6227], ["Pr", 0.0878, 0.1546, 0.7565], ["O", 0.8928, 0.4495, 0.8115], ["Pr", 0.5448, 0.4927, 0.8133], ["Pr", 0.2205, 0.8464, 0.8703], ["O", 0.78, 0.7114, 0.8036], ["O", 0.2276, 0.851, 0.8168], ["Pr", 0.6774, 0.2277, 0.6859], ["Pr", 0.7415, 0.2557, 0.9361], ["Pr", 0.3624, 0.7768, 0.6948], ["Pr", 0.7297, 0.6912, 0.6299], ["Pr", 0.4393, 0.8382, 0.9369], ["Sr", 0.213, 0.8648, 0.7541], ["Pr", 0.9341, 0.4371, 0.7607], ["Pr", 0.9775, 0.6911, 0.8133], ["Pr", 0.0057, 0.1747, 0.6315], ["O", 0.6339, 0.8088, 0.9615], ["Pr", 0.8031, 0.7445, 0.8731], ["O", 0.9107, 0.4244, 0.7142], ["Pr", 0.1432, 0.9458, 0.6296], ["O", 0.8372, 0.181, 0.8466], ["O", 0.9973, 0.9937, 0.6047], ["O", 0.6399, 0.9879, 0.8004], ["O", 0.6117, 0.5299, 0.858], ["O", 0.9491, 0.8238, 0.9133], ["O", 0.9425, 0.785, 0.655], ["O", 0.9034, 0.2641, 0.662], ["O", 0.8445, 0.1972, 0.6041], ["O", 0.3958, 0.7845, 0.8631], ["O", 0.1606, 0.3634, 0.6064], ["Pr", 0.3018, 0.1069, 0.8201], ["O", 0.9817, 0.671, 0.7652], ["O", 0.5073, 0.2666, 0.7992], ["O", 0.3279, 0.1462, 0.6029], ["O", 0.3682, 0.7004, 0.6023], ["O", 0.2172, 0.8385, 0.6022], ["O", 0.7532, 0.439, 0.659], ["O", 0.782, 0.6399, 0.7128], ["O", 0.976, 0.9493, 0.8508], ["O", 0.3396, 0.3063, 0.8428], ["O", 0.3192, 0.6284, 0.9608], ["Sr", 0.1421, 0.3869, 0.9267], ["O", 0.6716, 0.8289, 0.8472], ["Pr", 0.2659, 0.1073, 0.6971], ["Pr", 0.1568, 0.9975, 0.9295], ["O", 0.992, 0.657, 0.8609], ["O", 0.1152, 0.3871, 0.7542], ["O", 0.9513, 0.4564, 0.963], ["O", 0.5882, 0.7457, 0.7359], ["Pr", 0.8264, 0.9605, 0.9345], ["Pr", 0.8639, 0.4133, 0.6243], ["Pr", 0.5215, 0.271, 0.7514], ["O", 0.6785, 0.8427, 0.606], ["O", 0.1581, 0.5845, 0.6709], ["O", 0.926, 0.4069, 0.9079], ["O", 0.1426, 0.8232, 0.9618], ["Pr", 0.4237, 0.5769, 0.8715], ["O", 0.654, 0.3131, 0.6034], ["Sr", 0.4882, 0.2954, 0.8816], ["O", 0.229, 0.7941, 0.9137], ["Pr", 0.4239, 0.8078, 0.8145], ["Pr", 0.3456, 0.5615, 0.6353], ["Pr", 0.3715, 0.5773, 0.7577], ["O", 0.7124, 0.2356, 0.764], ["O", 0.1859, 0.8515, 0.7036], ["O", 0.1152, 0.1834, 0.7103], ["O", 0.5268, 0.5323, 0.657]]}, "definitions": "The barrier for holes is the channel's valence edge less the insulator's, and that for electrons is the insulator's conduction edge less the channel's. By our own rule, the glass's valence edge passes over one filled level for every 20 anions, which in oxides usually puts it 0.2 to 0.7 eV under the highest, and with nitrogen can put it further. Its conduction edge passes over up to as many empty levels that are spread over fewer than ten atoms.", "notes_on_the_results": {"caveats": ["Half or more of this design's stacks partly crystallised, so its mean barriers aren't those of a wholly amorphous insulator."]}, "run_times": ["r²SCAN and HSE06 on the channel's crystal in our DFT code (4 atoms): 11 s on 16 vCPUs (Intel Xeon).", "melt, quench and vibrations of the glass with PET-MAD, 6 runs (93 atoms): 1,177 to 1,280 s each on 4 vCPUs (Intel Xeon).", "r²SCAN relaxation of the glass in our DFT code, 6 runs (93 atoms): 318 to 1,012 s each on 16 vCPUs (AMD EPYC, Intel Xeon).", "levels of the glass in our DFT code, once with HSE06 and twice with dielectric-dependent PBE0, 6 runs (93 atoms): 207 to 689 s each on 16 vCPUs (AMD EPYC, Intel Xeon).", "melt and quench of the insulator on the channel with PET-MAD, 10 runs (275 atoms): 645 to 2,006 s each on 16 vCPUs (AMD EPYC, Intel Xeon).", "r²SCAN relaxation of the stack in our DFT code, 10 runs (365 atoms): 609 to 1,443 s each on 16 vCPUs (AMD EPYC, Intel Xeon)."]}